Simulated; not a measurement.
{"material": "amorphous SiO₂/largely crystalline HfO₂ with an oxide layer of 50% B and 50% Pa, at 3.6×10¹⁴ cations/cm²", "family": "thinner and thicker dipole layers between amorphous silica and largely crystalline hafnia", "design": {"dopant": "Pa", "codopant": "B", "share": 50, "cations": 4}, "added_cations_1e14_per_cm2": {"B": 1.81, "Pa": 1.81}, "method": "Learned potentials made this structure. NEP89 quenched the two films, and PET-MAD relaxed them, and then, with every mass set to 25 u, melted the middle of the stack at 5000 K, held it at 3200 K for 4.5 ps, cooled it to 1400 K in 9 ps and then to 100 K, and relaxed it. r²SCAN at 500 eV (PAW, Γ point, dipole correction) then relaxed it for up to 12 steps, towards 0.12 eV/Å. Atoms tagged 0 stayed where the potentials put them, and those tagged 2 moved as one body. The undoped stacks' and crystalline oxides' values were calculated beforehand in the DFT code, with the same PAW files. A threshold shift is the vacuum step of a blank, which is the same stack with a layer of HfO₂, less this stack's. The blank's layer has as many cations as this one. What HSE06 adds to the blank is taken from a blank with eight. No cell was tested for whether bonds still join the silica to the hafnia.", "check_against_measurements": "At this dose the method failed its check. With La, Al and Y, mean shifts from the blank were 0.165 V off, where predicting no shift gives 0.166, though the three came out in the measured order. From the stack with no layer, which wasn't the check's zero, they were 0.05 V off. The measured values were interpolated or scaled from other doses, and the other elements and quantities are unchecked at this one. No measured shift was compared for B. No measured shift was compared for Pa.", "limits": "There is no silicon channel, gate metal or fixed charge, and the layer was put at the interface by hand. The potentials have no explicit long-range electrostatics. PET-MAD's energies favour large dipoles more than r²SCAN's do, so it probably exaggerates differences between layers. The slab's free faces can set its gap. The melt's height is fixed by an assumed volume for each oxide, which the added thickness mostly repeats.", "note": "This is one small glass. Its step scatters from glass to glass by 0.6 to 1.2 V, depending on the layer, so only the mean of many is a prediction. A state's shares are as the DFT code divides it among the atoms, and another division would give other shares.", "zero_of_the_shifts": "The blank only adds HfO₂ to HfO₂, which should shift nothing, yet its vacuum step lies 0.21 ± 0.05 V from that of the stack with no layer, for an unknown cause. So the zero of these shifts is unsure by about that much, and those from the blank were mostly more negative than the measured ones.", "threshold_shift_of_all_cells_V": {"mean": -0.231, "standard_error": 0.065, "cells": 126, "mean_from_the_stack_with_no_layer": -0.014}, "r2SCAN": {"vacuum_step_hafnia_less_silica_eV": -1.552, "slab_gap_eV": 2.781, "highest_filled_state_shares": {"O": 0.94, "Si": 0.0, "Hf": 0.05, "Pa": 0.01, "B": 0.0}, "lowest_empty_state_shares": {"O": 0.09, "Si": 0.0, "Hf": 0.0, "Pa": 0.91, "B": 0.0}, "threshold_shift_V": 0.28, "largest_force_left_eV_per_angstrom": 0.076, "dopants": {"B": {"effective_coordination_number": 2.97, "oxygen_bond_angstrom": 1.383, "share_of_its_oxygens_on_Si": 0.0, "share_of_its_oxygens_on_Hf": 0.6}, "Pa": {"effective_coordination_number": 5.84, "oxygen_bond_angstrom": 2.172, "share_of_its_oxygens_on_Si": 0.18, "share_of_its_oxygens_on_Hf": 0.82}}, "Si_O_Si_bridges": 44, "oxygens_on_one_Si": 8, "O_O_bonds": 0}, "structure_from_the_learned_potentials": {"cell_angstrom": [10.5, 10.5, 28.0], "elements": "O Si O O O Si Si Si Si O O Si O O O O Si O O O O O O Si O Si O O O O O Si O O O O Si O O Si O O Si O Si Si O O O Si Si Si Si O Si Si O Si O O O Si Si O O O O O O O O O O Hf O O O Hf Hf Hf O O O Hf O O O O Hf Hf Hf Hf O Hf Hf O O O O O Hf Hf O O O Hf Hf Hf O O O O O O O Hf O O O O O O O Hf O O Hf Hf Hf O O Hf O O O O Hf O O O O O O Hf Pa O O O Pa O O O O B B O", "tags": "100111011111110000011000110101110111101010111000010100011101000001110001222211122121211111112122112221212221222211121112211212122111221122112212111111111111", "positions_angstrom": [[4.396, 0.345, 12.844], [4.524, 10.298, 5.886], [1.972, 4.996, 6.432], [3.556, 0.062, 10.042], [2.723, 5.85, 11.007], [1.196, 2.54, 11.421], [3.104, 3.962, 7.002], [8.236, 6.928, 11.079], [6.194, 8.963, 10.867], [1.086, 8.614, 10.132], [8.443, 1.245, 12.253], [0.986, 8.892, 11.735], [0.412, 3.158, 12.681], [7.012, 3.713, 10.798], [4.598, 0.019, 7.524], [3.506, 0.895, 5.223], [0.924, 6.164, 6.897], [7.426, 4.479, 6.279], [9.435, 8.549, 8.596], [8.212, 6.508, 12.627], [6.238, 0.02, 11.184], [1.912, 10.171, 6.828], [0.801, 6.593, 8.466], [9.848, 1.529, 6.23], [2.284, 9.733, 12.215], [0.628, 4.085, 13.999], [3.828, 8.836, 5.662], [5.797, 2.862, 12.861], [4.62, 3.964, 6.335], [1.157, 7.493, 12.514], [5.619, 5.435, 12.379], [0.018, 7.644, 9.391], [3.237, 8.404, 8.18], [4.349, 3.82, 10.773], [7.156, 3.724, 17.033], [7.356, 6.339, 16.595], [3.287, 0.368, 11.626], [7.57, 10.186, 7.479], [2.563, 1.786, 11.887], [2.565, 8.672, 6.706], [10.12, 9.718, 11.975], [9.697, 3.078, 6.637], [5.668, 3.964, 11.714], [5.499, 8.105, 12.069], [5.226, 6.85, 13.05], [2.15, 1.126, 6.106], [9.974, 0.565, 7.543], [9.91, 5.659, 6.513], [6.497, 2.114, 6.866], [3.034, 4.5, 10.099], [7.138, 0.727, 6.296], [9.455, 0.542, 11.242], [8.919, 4.444, 6.985], [8.658, 4.427, 8.604], [4.135, 9.626, 8.809], [7.3, 4.606, 9.478], [5.383, 8.808, 9.474], [2.299, 6.337, 12.536], [6.092, 4.233, 8.481], [0.202, 1.473, 10.763], [2.488, 2.455, 7.002], [8.942, 10.105, 8.362], [6.124, 3.7, 6.938], [1.508, 7.546, 6.223], [8.492, 1.073, 5.451], [7.27, 6.105, 10.058], [8.733, 0.223, 9.825], [9.746, 6.795, 10.524], [3.309, 4.565, 8.467], [6.03, 0.002, 5.35], [0.724, 1.404, 5.373], [1.696, 3.601, 10.306], [3.598, 2.713, 20.959], [5.348, 3.83, 21.24], [0.102, 5.24, 20.759], [5.342, 5.201, 22.709], [8.871, 9.253, 19.048], [7.038, 10.437, 18.588], [7.089, 5.298, 18.539], [7.101, 1.247, 22.35], [7.099, 10.49, 20.768], [9.278, 0.047, 15.144], [1.847, 10.451, 22.722], [0.335, 5.466, 18.724], [7.096, 7.964, 20.951], [9.302, 7.549, 15.326], [4.376, 9.055, 15.803], [5.38, 1.24, 18.349], [5.414, 2.653, 17.013], [8.867, 2.695, 17.617], [0.106, 0.084, 18.68], [3.709, 5.474, 18.409], [3.587, 5.241, 20.759], [8.79, 8.003, 17.217], [8.852, 3.829, 21.243], [8.845, 5.204, 22.71], [1.895, 4.061, 19.105], [1.928, 6.495, 18.402], [8.854, 10.451, 22.72], [5.349, 10.452, 22.723], [5.346, 9.082, 21.25], [5.497, 7.422, 16.463], [3.595, 10.489, 20.766], [1.813, 1.391, 18.966], [0.101, 2.714, 20.961], [3.592, 6.492, 22.344], [1.849, 3.831, 21.247], [3.498, 10.45, 18.733], [0.1, 10.491, 20.762], [0.095, 7.965, 20.954], [5.352, 2.394, 22.77], [1.841, 7.644, 22.774], [8.739, 1.264, 18.98], [5.248, 9.398, 19.14], [5.441, 4.096, 19.004], [3.6, 1.244, 22.35], [3.704, 3.688, 17.179], [10.47, 1.48, 17.129], [9.078, 6.523, 18.508], [1.851, 2.394, 22.777], [5.346, 7.641, 22.772], [10.454, 4.073, 17.296], [4.731, 1.683, 15.39], [7.094, 6.494, 22.339], [8.711, 4.011, 19.158], [7.091, 5.24, 20.755], [6.556, 1.046, 12.817], [8.847, 9.082, 21.246], [0.101, 1.243, 22.35], [7.007, 0.201, 14.55], [6.086, 6.931, 14.454], [8.292, 6.143, 14.568], [7.103, 2.715, 20.956], [8.842, 7.644, 22.771], [5.541, 6.636, 18.489], [10.37, 9.411, 16.928], [1.844, 9.082, 21.247], [3.594, 7.965, 20.96], [1.395, 3.201, 15.145], [4.015, 6.207, 16.577], [1.845, 5.202, 22.721], [8.85, 2.394, 22.777], [1.845, 9.355, 19.095], [0.095, 6.496, 22.344], [1.754, 2.686, 17.205], [7.024, 8.941, 17.171], [1.694, 5.194, 13.479], [7.646, 1.091, 16.662], [3.39, 0.093, 14.9], [1.182, 10.222, 15.052], [2.939, 0.672, 16.914], [7.717, 8.436, 10.844], [3.624, 6.899, 13.3], [7.983, 0.409, 15.458], [10.479, 10.091, 15.672], [9.698, 4.71, 14.491]]}, "structure_after_r2SCAN": {"cell_angstrom": [10.5, 10.5, 28.0], "elements": "O Si O O O Si Si Si Si O O Si O O O O Si O O O O O O Si O Si O O O O O Si O O O O Si O O Si O O Si O Si Si O O O Si Si Si Si O Si Si O Si O O O Si Si O O O O O O O O O O Hf O O O Hf Hf Hf O O O Hf O O O O Hf Hf Hf Hf O Hf Hf O O O O O Hf Hf O O O Hf Hf Hf O O O O O O O Hf O O O O O O O Hf O O Hf Hf Hf O O Hf O O O O Hf O O O O O O Hf Pa O O O Pa O O O O B B O", "tags": "100111011111110000011000110101110111101010111000010100011101000001110001222211122121211111112122112221212221222211121112211212122111221122112212111111111111", "positions_angstrom": [[4.376, 0.332, 12.762], [4.524, 10.298, 5.886], [1.972, 4.996, 6.432], [3.521, 0.062, 10.01], [2.66, 5.781, 11.0], [1.16, 2.503, 11.327], [3.104, 3.962, 7.002], [8.21, 6.921, 11.029], [6.179, 8.964, 10.835], [1.079, 8.616, 10.118], [8.425, 1.257, 12.223], [0.955, 8.882, 11.715], [0.333, 3.178, 12.52], [7.012, 3.743, 10.793], [4.598, 0.019, 7.524], [3.506, 0.895, 5.223], [0.924, 6.164, 6.897], [7.426, 4.479, 6.279], [9.435, 8.549, 8.596], [8.141, 6.423, 12.547], [6.224, 0.028, 11.13], [1.912, 10.171, 6.828], [0.801, 6.593, 8.466], [9.848, 1.529, 6.23], [2.259, 9.722, 12.198], [0.536, 4.028, 13.882], [3.828, 8.836, 5.662], [5.801, 2.884, 12.846], [4.62, 3.964, 6.335], [1.112, 7.476, 12.479], [5.552, 5.444, 12.303], [0.013, 7.641, 9.382], [3.237, 8.404, 8.18], [4.321, 3.764, 10.756], [7.077, 3.642, 16.803], [7.284, 6.277, 16.452], [3.24, 0.359, 11.577], [7.57, 10.186, 7.479], [2.511, 1.767, 11.874], [2.565, 8.672, 6.706], [10.086, 9.696, 11.964], [9.697, 3.078, 6.637], [5.645, 3.961, 11.678], [5.411, 8.112, 11.996], [5.15, 6.852, 12.968], [2.15, 1.126, 6.106], [9.974, 0.565, 7.543], [9.91, 5.659, 6.513], [6.497, 2.114, 6.866], [3.014, 4.456, 10.077], [7.138, 0.727, 6.296], [9.429, 0.519, 11.224], [8.919, 4.444, 6.985], [8.658, 4.427, 8.604], [4.135, 9.626, 8.809], [7.298, 4.618, 9.461], [5.39, 8.808, 9.437], [2.229, 6.299, 12.509], [6.092, 4.233, 8.481], [0.198, 1.396, 10.7], [2.488, 2.455, 7.002], [8.942, 10.105, 8.362], [6.124, 3.7, 6.938], [1.508, 7.546, 6.223], [8.492, 1.073, 5.451], [7.246, 6.137, 9.983], [8.689, 0.205, 9.821], [9.732, 6.794, 10.511], [3.309, 4.565, 8.467], [6.03, 0.002, 5.35], [0.724, 1.404, 5.373], [1.689, 3.526, 10.202], [3.525, 2.599, 20.721], [5.275, 3.716, 21.002], [0.028, 5.126, 20.521], [5.268, 5.087, 22.471], [8.815, 9.168, 18.83], [6.972, 10.372, 18.373], [7.022, 5.206, 18.326], [7.028, 1.133, 22.112], [7.026, 10.376, 20.53], [9.257, -0.038, 14.955], [1.774, 10.336, 22.484], [0.223, 5.381, 18.512], [7.022, 7.85, 20.713], [9.271, 7.427, 15.17], [4.265, 9.1, 15.938], [5.339, 1.168, 18.137], [5.326, 2.622, 16.845], [8.792, 2.596, 17.387], [0.056, 0.002, 18.464], [3.622, 5.412, 18.185], [3.513, 5.127, 20.521], [8.737, 7.934, 17.039], [8.779, 3.714, 21.005], [8.772, 5.089, 22.472], [1.81, 3.962, 18.873], [1.82, 6.392, 18.187], [8.78, 10.337, 22.482], [5.276, 10.337, 22.485], [5.273, 8.967, 21.012], [5.413, 7.414, 16.361], [3.522, 10.375, 20.528], [1.739, 1.273, 18.764], [0.028, 2.6, 20.723], [3.519, 6.378, 22.106], [1.776, 3.717, 21.009], [3.437, 10.332, 18.477], [0.027, 10.377, 20.524], [0.021, 7.851, 20.716], [5.279, 2.28, 22.532], [1.768, 7.53, 22.536], [8.661, 1.189, 18.773], [5.182, 9.297, 18.898], [5.368, 3.982, 18.761], [3.527, 1.13, 22.112], [3.621, 3.669, 16.931], [10.418, 1.407, 16.942], [8.997, 6.45, 18.336], [1.778, 2.279, 22.539], [5.273, 7.527, 22.534], [10.371, 3.992, 17.081], [4.738, 1.613, 15.183], [7.02, 6.38, 22.101], [8.64, 3.922, 18.922], [7.018, 5.126, 20.517], [6.529, 1.048, 12.753], [8.773, 8.968, 21.008], [0.027, 1.128, 22.112], [6.972, 0.019, 14.377], [6.001, 6.963, 14.365], [8.203, 6.047, 14.467], [7.029, 2.6, 20.718], [8.769, 7.529, 22.533], [5.456, 6.535, 18.326], [10.326, 9.325, 16.726], [1.771, 8.968, 21.009], [3.521, 7.85, 20.722], [1.305, 3.078, 14.969], [3.901, 6.232, 16.398], [1.772, 5.088, 22.483], [8.777, 2.28, 22.539], [1.795, 9.246, 18.845], [0.021, 6.381, 22.106], [1.67, 2.662, 17.05], [6.991, 8.888, 16.957], [1.6, 5.179, 13.466], [7.618, 1.008, 16.438], [3.379, 0.063, 14.784], [1.176, 10.21, 14.923], [2.927, 0.783, 16.719], [7.697, 8.437, 10.868], [3.555, 6.879, 13.253], [7.954, 0.293, 15.265], [10.45, 10.031, 15.496], [9.589, 4.595, 14.386]]}, "run_times": ["melt and quench of 2 cells with the learned potential PET-MAD, 64 runs (156 atoms): 2,902 to 4,770 s each on 4 vCPUs (AMD EPYC).", "r²SCAN relaxation, 127 runs (156 atoms): 248 to 3,036 s each on 16 vCPUs (AMD EPYC, Intel Xeon).", "HSE06 single point, 4 runs (156 atoms): 382 to 562 s each on 16 vCPUs (AMD EPYC)."]}